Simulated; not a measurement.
{"what": "Modifying a surface, as before an etch: added HF, on AlN(0001), with OH on three in four of the top Al atoms and H₂O on the rest", "coverage": "1 HF molecule in the cell, which is 1.0 per nm², or 1/12 for each (1×1) cell of the unreconstructed face", "series": "The coverage changes, through 1, 2, 4, 6 and 8 in the cell.", "method": "Plane-wave PAW DFT in our DFT code, with a smooth cutoff centred on 570 eV, a Γ-centred 2×2 mesh, a dipole correction, and Gaussian smearing of 0.02 eV, extrapolated to zero. Slabs and gases were relaxed in r²SCAN+rVV10. RPBE, rev-vdW-DF2 and HSE06 are single points on the r²SCAN+rVV10 structures and lattice, and of those only rev-vdW-DF2 has dispersion. The cell keeps the untreated lattice, so a modified layer can be strained. Energies have no zero-point, thermal or spin–orbit terms, and none is a barrier. Each slab's energy had a search for lower electronic states, spin-polarised ones included (a lighter one in HSE06). Each gas is the lowest of a few shapes, in each functional's own lowest spin, which needn't be the measured ground state.", "starting_surface": "Al₄₈H₂₄N₄₈O₁₂, over 100.1 Å². The slab was cut from the bulk crystal, with 4 bilayers, and H on three in four of the back's N atoms, which fills its bands. The lowest 2 bilayers and those H are held. The top's arrangement is the lowest in DFT of several that annealing with the learned potential PET-MAD-S proposed. The slab is undoped, so the field of the crystal's spontaneous polarisation isn't screened by carriers. Its lowest empty level lies at its back, which narrows its gap and can take an adsorbate's electron.", "search": "Basin hopping with short anneals, on the learned potentials PET-MAD-XS and PET-MAD-S (1.6), which have no spin, tried 3,447 structures, with the added atoms on the surface, in its bonds and beneath it. The lowest structures at a neighbouring coverage (after a further search) and with other added elements were also tried here, first on a learned potential. The structure shown was missed by this coverage's own search, and made from the lowest with another element in the added one's place. The surface's own atoms could move, but none was added or lost. A structure didn't count if a molecule had come off (but for a hydride that hydrogen bonds hold), if two like added atoms had bonded, if one lay among the held atoms, or if it stood over 6 Å above the starting top. DFT calculated 21 of them and relaxed 16, with PET-MAD-S choosing the optimiser's steps. The lowest in this cell needn't be the real surface's form, nor one that it can reach.", "known_errors": "This surface's values haven't been checked against measurements. On elemental metals, r²SCAN+rVV10 overbound 14 measured adatoms by a mean 12% of their bonds (0.41 eV), and RPBE erred by 5%. Against nine measured enthalpies of reactions among main-group gases, the bare electronic energies were off by a mean 2% (0.16 eV) in r²SCAN+rVV10, 8% in RPBE, 5% in rev-vdW-DF2 and 2% in HSE06. Against four of tungsten's fluorides, which also lack spin–orbit coupling, r²SCAN+rVV10 overbound by a mean 7% (0.9 eV). Removal energies haven't been checked against measurements, and aren't etch rates. They can jump by several eV between coverages, with how well the hole heals. Of about 1,600 whose remaining atoms another calculation also reached, a fifth were over 10% lower with the rest in its lowest known form. RPBE's removal energies can be far below the others'. In one test each on Si, TiN and HfO₂, relaxing the slabs in RPBE at its own volume raised them by 1, 5 and 19% (up to 0.65 eV), which closed under a fifth of that difference. A second search, twice as hard and from another seed, ended over 0.05 eV a cell above or below the first in 3 of 78 plain overlayers, and in 33 of 76 rebuilt layers. Those 33 differed by a median 3% of the mean reaction energy (0.04 eV), and four by over 10%. On the same structures and one k-point, VASP differed from our DFT code by a mean 0.7% in both 173 reaction energies (0.01 eV) and 100 removal energies (0.03 eV). Lower structures can still have been missed. A rebuilt layer's shift of levels depends on the structure that its search ended in, which all the methods share. In 76 such layers a second search moved it by a mean 22% (0.24 eV) in r²SCAN+rVV10, and by up to 2 eV, with a change of sign. It moved 78 plain overlayers' shifts by a mean 4%, and seven of those by 0.05 to 0.5 eV.", "lowest_structure_in_r²SCAN+rVV10": "Back bonds broken in the cell: 3. Added atoms that lie beneath a neighbour, other than H on N, O or a halogen: 0. Atoms other than H, N, O, S and halogens that lie over 1.2 Å from the starting places that they best match: 1 Al (up to 4.7 Å; 1 lifted by over 1.5 Å, and at most 2.8). Still whole: 0 of the 1 HF. New bonds to the starting surface's terminal groups aren't counted, though those can take part. The starting surface had 2 H₂O more.", "reaction_energies_eV (negative is downhill)": [{"reaction": "HF(g) → HF(surface, split or whole)", "methods_on_its_sign": "they agree"}], "taking_off_an_atom": {"about": "The energy to take one atom of the surface into the gas, alone or with ligands from within 5 Å. PET-MAD-S ranked up to 12 unlike atoms that have enough within that reach, mostly with only their own and the nearest others, and DFT relaxed what the easiest of those left behind. That had no further search, so each value is an upper bound on its reaction's energy in this cell. A lone atom was taken from a modified site. Bonds and moves are net changes, since a like atom can drop into the hole. Only these products were tried.", "from_this_surface": [{"leaves_as": "NH₃(g)", "its_unpaired_electrons_in_r²SCAN+rVV10": 0, "energy_eV": {"RPBE": 0.56, "rev-vdW-DF2": 1.0, "HSE06": 0.96}, "methods_on_the_sign": "they agree", "bonds_cut": {"Al–N": 4, "O–H": 3}, "net_bonds_gained_by_the_rest": {"Al–O": 5}, "its_ligands": "It had none of its 3 ligands, and took 3 from other atoms.", "atoms_tried": 12, "largest_move_of_the_rest_Å": 3.28}]}, "the_modified_layer": {"about": "All in r²SCAN+rVV10, as means over each group. For the surface's own atoms, two numbers are the values before and after the modification. Bonds are judged by distance. A back bond joins two of the starting surface's atoms, other than H and terminal groups, and counts as broken once it's 25% longer or another atom has gone into it. ICOHP (more negative for a stronger covalent bond, and not a bond energy) and the bond order ICOBI come from our DFT code's own, still provisional projection, and compare only between bonds of the same elements. Bader's charges are left out where their basins are in doubt. Löwdin's depend on the projection, and show only trends. The starting surface already has atoms like the added ones, so which count as added, here and in the structure, goes only by matching their places, and differs from the net change. That also counts any contact that has only slipped across our limit for a bond, with hardly a move.", "added_atoms": [{"atoms": "1 F, bonded to 1 Al", "height_over_those_Å": 1.46, "Bader_charge_e": -0.88, "Löwdin_charge_e": -0.56, "F–Al": {"length_Å": 1.668, "ICOHP_eV": -7.39, "ICOBI": 0.61}}, {"atoms": "1 H, bonded to 1 N", "height_over_those_Å": 0.46, "Bader_charge_e": 0.32, "Löwdin_charge_e": 0.27, "H–N": {"length_Å": 1.015, "ICOHP_eV": -9.53, "ICOBI": 0.86}}], "net_change_in_the_count_of_H_atoms, by_their_bonds_to_atoms_other_than_H": {"H on N": 3, "H on O": -2}, "lowest_and_highest_added_atom_over_the_starting_top_Å": [-2.47, 1.85], "mean_distance_to_the_nearest_like_added_atom_Å": {"H": 10.75, "F": 10.75}, "the_surface's_atoms": [{"atoms": "1 lifted Al, bonded to 1 F of the added atoms", "rise_Å": 2.79, "Bader_charge_e": [2.52, 2.61], "change_of_Löwdin_charge_e": 0.3, "back_bonds_an_atom": {"before": 3.0, "kept": 0.0, "broken": 3.0}}, {"atoms": "1 N, bonded to 1 H of the added atoms", "rise_Å": 0.01, "Bader_charge_e": [-2.49, -2.0], "change_of_Löwdin_charge_e": 0.11, "back_bonds_an_atom": {"before": 4.0, "kept": 3.0, "broken": 1.0}, "kept_back_bonds": {"to": "Al", "length_Å": [1.89, 1.901], "ICOHP_eV": [-5.66, -5.46], "ICOBI": [0.602, 0.567]}}], "broken_back_bonds_in_the_cell": 3}, "levels_eV": {"about": "The edges are the highest filled and lowest empty levels on the mesh, from the vacuum over the top face. The whole slab's are often states of its untreated back, so the upper half's take only levels with a third or more of their weight above about the starting slab's middle, and can jump by 1 eV or more as a level crosses that share. They are a thin slab's, which may be surface states, and aren't the bulk's ionisation energy or electron affinity.", "edges": {"r²SCAN+rVV10": {"before": {"whole_slab": [-6.9, -3.38], "upper_half": [-6.9, -1.67]}, "after": {"whole_slab": [-7.18, -4.05], "upper_half": [-7.18, -2.34]}}, "HSE06": {"before": {"whole_slab": [-7.54, -3.5], "upper_half": [-7.54, -1.61]}, "after": {"whole_slab": [-8.03, -4.19], "upper_half": [-8.03, -2.23]}}}, "rise_of_the_vacuum_level_over_the_held_atoms'_potential": {"RPBE": 0.66, "rev-vdW-DF2": 0.65, "HSE06": 0.69}}, "other_structures": {"others_that_r²SCAN+rVV10_relaxed_to_within_0.01_to_0.2_eV_a_cell": 0, "some_with_other_sites_or_bonds (which needn't be the next lowest)": [{"r²SCAN+rVV10_energy_above_this_one_eV_a_cell": 0.45, "added_atoms": "1 F bonded to 1 Al; 1 H bonded to 1 O. Broken bonds of the surface's own: 3."}, {"r²SCAN+rVV10_energy_above_this_one_eV_a_cell": 0.81, "added_atoms": "1 F bonded to 1 Al; 1 H bonded to 1 O. Broken bonds of the surface's own: 0."}, {"r²SCAN+rVV10_energy_above_this_one_eV_a_cell": 1.09, "added_atoms": "1 F bonded to 3 Al; 1 H bonded to 1 O. Broken bonds of the surface's own: 0."}]}, "structure": {"about": "Relaxed in r²SCAN+rVV10, in Cartesian Å, and without its 57 deepest atoms.", "cell": [[10.752, 0.0, 0.0], [-5.376, 9.311, 0.0], [0.0, 0.0, 31.0]], "added": ["F -2.33 6.07 15.21", "H 1.29 0.89 10.90"], "others": ["H 0.31 5.52 15.29", "O 0.18 6.15 14.58", "H 0.98 6.11 13.90", "Al -1.54 6.21 13.75", "H 4.13 4.83 13.41", "H 6.74 6.39 13.40", "H 9.20 1.74 13.36", "H 6.63 3.45 13.28", "H 3.80 2.03 13.28", "H 1.11 2.54 13.27", "H 4.33 8.63 13.25", "H 6.34 0.66 13.20", "H 2.68 6.80 13.13", "H -0.06 8.11 13.10", "H -2.03 4.05 12.96", "O 4.55 1.58 12.86", "O 1.91 2.89 12.85", "O 4.33 7.75 12.85", "O 1.96 6.19 12.84", "O -0.79 1.50 12.83", "O -3.24 6.43 12.82", "O 1.37 9.19 12.81", "O -1.24 4.68 12.80", "O 7.41 3.17 12.80", "O 4.86 4.73 12.79", "O -0.85 7.59 12.79", "Al 1.82 3.14 11.15", "Al 4.53 1.62 11.14", "Al 4.39 7.74 11.12", "Al 9.79 1.55 11.11", "Al 1.74 9.31 11.10", "Al 4.51 4.67 11.09", "Al 1.82 6.20 11.08", "Al -3.56 6.16 11.08", "Al 7.18 3.10 11.05", "Al -0.91 4.64 11.03", "Al -0.84 7.72 11.00", "H 2.84 0.00 10.92", "H -4.11 8.43 10.90", "N 0.88 4.66 10.50", "N 8.92 0.00 10.47", "N 3.58 3.13 10.47", "N 6.19 7.64 10.46", "N 6.28 1.57 10.44", "N 6.30 4.65 10.44", "N 3.73 0.01 10.44", "N 3.59 6.19 10.44", "N 0.82 1.66 10.44", "N 8.96 3.10 10.43", "N 0.92 7.73 10.42", "N -1.79 6.21 10.42", "Al 0.90 4.66 8.59", "Al 3.58 3.11 8.59", "Al 3.57 9.31 8.59", "Al 6.27 1.55 8.57", "Al 3.59 6.20 8.57", "Al 6.28 4.65 8.57", "Al 0.91 7.75 8.56", "Al 0.89 1.56 8.56", "Al 8.96 3.10 8.56", "Al 6.26 7.76 8.56", "Al 3.59 0.01 8.55", "Al -1.79 6.21 8.55", "N 1.79 0.00 7.97", "N 1.79 3.10 7.96", "N -0.89 4.65 7.96", "N 4.48 7.76 7.96", "N 4.48 1.56 7.95", "N -0.89 7.76 7.95", "N 4.49 4.65 7.95", "N 1.79 6.20 7.95", "N 9.86 1.54 7.95", "N 7.16 6.21 7.95", "N 1.79 9.31 7.95", "N 7.17 3.11 7.94"]}, "run_times": ["r²SCAN+rVV10 relaxation of the starting surface in our DFT code, with other functionals' single points (132 atoms): 369 s on 16 vCPUs (AMD EPYC).", "r²SCAN+rVV10 relaxations of a gas in our DFT code, with other functionals' single points, 2 runs (2 to 4 atoms): 56 to 1,851 s each on 8 vCPUs (AMD EPYC).", "r²SCAN+rVV10 relaxations with the treatment undone, in our DFT code (132 atoms): 162 s on 16 vCPUs (AMD EPYC 9755).", "HSE06 single points in our DFT code, from r²SCAN+rVV10's states, 2 runs (132 to 134 atoms): 39 to 50 s each on one H100.", "basin hopping on the learned potentials PET-MAD-XS and PET-MAD-S (1.6), 3 runs (134 atoms): 1,612 to 2,206 s each on 16 vCPUs (AMD EPYC, Intel Xeon).", "r²SCAN+rVV10 relaxations of a coverage's candidates in our DFT code, with other functionals' single points, 3 runs (134 atoms): 320 to 2,851 s each on 16 vCPUs (AMD EPYC, Intel Xeon).", "relaxations with a learned potential, and not DFT, 2 runs (134 atoms): 2 s each on one shared H100.", "r²SCAN+rVV10 relaxations of the surfaces that products leave behind, in our DFT code, with other functionals' single points (130 atoms): 527 s on 16 vCPUs (Intel Xeon 6975P-C)."]}